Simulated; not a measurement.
{"formula": "Pt2RhO6", "space_group": "C2/m", "property": "relaxed structure and formation energy", "method": {"name": "r²SCAN+rVV10", "program": "our DFT code", "known_error": "On layered crystals in our tests, it missed measured formation enthalpies by 0.08 eV per atom and volumes by 1.9% on average. Its competing phases and elements may have used any of our builds. Put on one zero, their energies agreed within 0.13 meV per atom in nine of ten, but about one magnetic run in fifty ended in another state."}, "notes": ["A learned potential took the relaxation's first steps, and DFT finished it. No distortion of lower symmetry was looked for, except any that an order of spins or orbitals brings, so the crystal may be unstable against one.", "The values with spin–orbit coupling rest on a further run, with no atom moved and the spins started along c. All the others leave it out. In our tests on six compounds, our DFT code and VASP differed by 0.01 eV per atom on average in the coupling's effect on the formation energy.", "The hull is built from a list of measured and predicted phases of these elements, in the same method. Most of those were relaxed by a learned potential and then loosely by DFT, which in a few left the potential's cell as it was.", "In our tests the cohesive energies of 22 transition metals missed by 0.4 eV per atom on average, and a compound carries its elements' errors in proportion.", "A label such as O1 counts that element's sites, in the structure's order.", "The formation energy is relative to fcc Pt, fcc Rh and O₂ molecules.", "Our list of phases has no other structure of this formula, so none was compared.", "Its gap is called direct or indirect in the zone of the magnetic cell, which is twice as large as the crystal's primitive cell and folds its bands.", "Without a U, the gap in r²SCAN+rVV10 of a compound with moments on an open d shell can be several times too narrow.", "The magnetic orders were compared without spin–orbit coupling, which is strong on Rh, and can change which is lowest.", "r²SCAN+rVV10 can choose the wrong magnetic order, or give one to a crystal that really has none."], "structure": {"cell": {"a": 12.315, "b": 3.095, "c": 5.501, "beta": 92.63}, "sites": [["Pt", "4i", 0.3335, 0, 0.6685], ["Rh", "2a", 0, 0, 0], ["O", "4i", 0.1604, 0, 0.0968], ["O", "4i", 0.1724, 0, 0.5687], ["O", "4i", 0.4914, 0, 0.7695]], "relaxed_in": "r²SCAN+rVV10", "before_relaxation": {"source": "a calculated one from the Alexandria database", "space_group": "C2/m", "cell": {"a": 13.286, "b": 3.144, "c": 6.036, "beta": 99.69}, "sites": [["Pt", "4i", 0.3334, 0, 0.6687], ["Rh", "2a", 0, 0, 0], ["O", "4i", 0.155, 0, 0.1117], ["O", "4i", 0.1781, 0, 0.553], ["O", "4i", 0.4854, 0, 0.7842]]}}, "values": {"formation_energy_eV_per_atom": -0.653, "energy_above_hull_meV_per_atom": 129, "cohesive_energy_eV_per_atom": 4.56, "band_gap_eV": 0.19, "gap_is_direct": false, "least_direct_gap_eV": 0.38, "density_g_per_cm3": 9.34, "volume_Å3_per_atom": 11.64, "magnetic_order": "antiferromagnetic", "kind_of_order_is_decided_in_this_method": true, "net_moment_μB_per_formula_unit": 0.0, "formation_energy_with_spin_orbit_eV_per_atom": -0.673, "band_gap_with_spin_orbit_eV": 0.16, "dimensions_of_bonding": 2, "is_polar": false, "nearest_neighbours_Å": {"Pt–O": 2.0, "Rh–O": 2.0}, "neighbours": {"Pt": "6 O at 2.00 to 2.03 Å [PtO₆ octahedron, angles 79 to 101°]", "Rh": "6 O (4 at 2.00 and 2 at 2.02 Å) [RhO₆ octahedron, angles 79 to 101°]", "O1": "2 Pt at 2.01 Å and 1 Rh at 2.02 Å", "O2": "3 Pt (2 at 2.02 and 1 at 2.03 Å)", "O3": "1 Pt at 2.00 Å and 2 Rh at 2.00 Å"}, "shortest_distances_of_other_pairs_Å": {"Pt–Rh": 3.1, "Pt–Pt": 3.1, "Rh–Rh": 3.1}, "lowest_mixture_of_other_formulas": [{"formula": "PtO2", "space_group": "Pnnm", "share_of_atoms": 0.667, "formation_energy_eV_per_atom": -0.671, "structure_is_from": "the Materials Project"}, {"formula": "RhO2", "space_group": "P4_2/mnm", "share_of_atoms": 0.333, "formation_energy_eV_per_atom": -1.002, "structure_is_from": "the Materials Project"}], "energy_above_that_mixture_meV_per_atom": 129}, "notes_on_the_results": {"notes": ["Through its 6 O, Pt shares edges with 4 Pt and 2 Rh. Through its 6 O, Rh shares edges with 4 Pt and 2 Rh.", "The strongest bonds, judged by their lengths, form layers, and the shortest contact between those is O–O at 2.92 Å.", "Spin–orbit coupling changes the gap by at most a third, and on average narrows the direct gaps by under a third of the least one, so the bands are taken not to be inverted by it."]}, "run_times": {"relaxation_and_ground_state": ["The learned potential PET-MAD, first guess at the structure, which DFT may not use (9 atoms): 14 s on 4 vCPUs (AMD EPYC).", "Our DFT code, r²SCAN+rVV10 single point, 6 runs (9 atoms): from 6 s (288 k-points, light settings) to 18 s (80 k-points, spin-polarised) on 4 vCPUs (AMD EPYC), summing to 68 s.", "Our DFT code, r²SCAN+rVV10 single point, 15 runs (spin-polarised, light settings): from 6 s (9 atoms, 270 k-points) to 22 s (18 atoms, 135 k-points) on 16 vCPUs (AMD EPYC), summing to 2.4 min.", "Our DFT code, r²SCAN+rVV10 relaxation, 3 runs: from 12 s (9 atoms, 360 k-points, 8 steps) to 59 s (18 atoms, 486 k-points, spin-polarised, 4 steps) on 16 vCPUs (AMD EPYC), summing to 85 s.", "Our DFT code, r²SCAN+rVV10 single point with band energies, 4 runs (18 atoms, spin-polarised): from 9 s (60 k-points, bands at 13 k-points) to 52 s (486 k-points, bands at 320 k-points) on 16 vCPUs (AMD EPYC), summing to 2.1 min.", "Our DFT code, r²SCAN+rVV10+SOC single point with band energies, 2 runs (18 atoms, 60 k-points): 31 s (bands at 13 k-points) and 31 s (with a search for the band edges over many further k-points) on 16 vCPUs (AMD EPYC).", "Together these used 2.0 vCPU-hours."]}}